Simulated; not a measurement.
{"material": "amorphous SiO₂/largely crystalline HfO₂ with an oxide layer of 75% Na and 25% Li", "family": "dipole layers between amorphous silica and largely crystalline hafnia", "design": {"dopant": "Li", "codopant": "Na", "share": 75}, "added_cations_1e14_per_cm2": {"Li": 1.81, "Na": 5.44}, "method": "Learned potentials made this structure. NEP89 quenched the two films, and PET-MAD relaxed them, and then, with every mass set to 25 u, melted the middle of the stack at 5000 K, held it at 3200 K for 4.5 ps, cooled it to 1400 K in 9 ps and then to 100 K, and relaxed it. r²SCAN at 500 eV (PAW, Γ point, dipole correction) then relaxed it for up to 12 steps, towards 0.12 eV/Å. Atoms tagged 0 stayed where the potentials put them, and those tagged 2 moved as one body. The undoped stacks' and crystalline oxides' values were calculated beforehand in the DFT code, with the same PAW files. A threshold shift is the vacuum step of a blank, which is the same stack with a layer of HfO₂, less this stack's.", "check_against_measurements": "This method missed its check: for six elements, differences between mean shifts were 0.32 V off, where 0.25 was allowed and predicting no change gives 0.44. That supports a large change's direction, and not its size. The other quantities are unchecked. No measured shift was compared for Li. No measured shift was compared for Na.", "limits": "There is no silicon channel, gate metal or fixed charge, and the layer was put at the interface by hand. The potentials have no explicit long-range electrostatics. PET-MAD's energies favour large dipoles more than r²SCAN's do, so it probably exaggerates differences between layers. The slab's free faces can set its gap. The melt's height is fixed by an assumed volume for each oxide, which the added thickness mostly repeats.", "note": "This is one small glass. Its step scatters from glass to glass by 0.6 to 1.2 V, depending on the layer, so only the mean of many is a prediction. A state's shares are as the DFT code divides it among the atoms, and another division would give other shares.", "zero_of_the_shifts": "The blank only adds HfO₂ to HfO₂, which should shift nothing, yet its vacuum step lies 0.26 ± 0.05 V from that of the stack with no layer, for an unknown cause. So the zero of these shifts is unsure by about that much, and those from the blank were mostly more negative than the measured ones.", "threshold_shift_of_all_cells_V": {"mean": -1.454, "standard_error": 0.088, "cells": 125, "mean_from_the_stack_with_no_layer": -1.189}, "r2SCAN": {"vacuum_step_hafnia_less_silica_eV": -0.415, "slab_gap_eV": 4.101, "highest_filled_state_shares": {"Si": 0.01, "O": 0.95, "Hf": 0.03, "Na": 0.01, "Li": 0.0}, "lowest_empty_state_shares": {"Si": 0.0, "O": 0.39, "Hf": 0.61, "Na": 0.0, "Li": 0.0}, "threshold_shift_V": -0.436, "largest_force_left_eV_per_angstrom": 0.053, "dopants": {"Li": {"effective_coordination_number": 2.57, "oxygen_bond_angstrom": 1.939, "share_of_its_oxygens_on_Si": 0.86, "share_of_its_oxygens_on_Hf": 0.29}, "Na": {"effective_coordination_number": 4.13, "oxygen_bond_angstrom": 2.437, "share_of_its_oxygens_on_Si": 0.64, "share_of_its_oxygens_on_Hf": 0.55}}, "Si_O_Si_bridges": 43, "oxygens_on_one_Si": 10, "O_O_bonds": 0}, "structure_from_the_learned_potentials": {"cell_angstrom": [10.5, 10.5, 28.0], "elements": "Si O Si O O O O O O Si O O O O Si Si O Si O Si O O O O Si O Si Si O O Si O O Si Si Si O O O Si O Si O O O Si Si Si Si O O O O O O O O O O O Si Si O O Si O O Si O O O O O O O Hf Hf O O Hf O O O Hf O O Hf O Hf O O Hf O Hf O O Hf Hf O O Hf O O Hf O O O O Hf Hf Hf O O O O O Hf O Hf O O O O O O O O Hf Hf O O O Hf Hf Hf O O O O O O Hf Hf O Na O Na O Li O O Na Na Na Li Na", "tags": "000101000011010100011110011110011111011001010010000110010001110111100011112121111121212121212111112212112121222211122122222112111221221212221222111111111111", "positions_angstrom": [[9.522, 5.212, 6.415], [1.116, 10.161, 7.626], [8.882, 2.516, 6.408], [2.586, 9.082, 11.8], [2.77, 6.05, 5.583], [10.017, 5.182, 12.33], [8.828, 3.955, 5.631], [6.67, 3.954, 8.981], [2.35, 8.626, 5.701], [1.227, 9.735, 6.036], [0.272, 8.25, 12.934], [7.574, 6.215, 11.689], [7.623, 1.512, 6.141], [4.305, 8.42, 9.968], [9.323, 7.994, 6.355], [3.333, 4.52, 9.186], [2.025, 3.406, 5.32], [4.542, 7.228, 8.866], [2.175, 1.933, 7.371], [3.53, 9.718, 10.603], [0.466, 0.126, 11.762], [0.623, 1.665, 9.488], [4.468, 0.202, 11.448], [5.944, 7.46, 8.047], [6.15, 8.318, 6.667], [1.752, 4.189, 13.114], [8.919, 5.589, 11.199], [9.988, 7.898, 9.471], [2.758, 0.17, 9.508], [8.635, 5.38, 7.783], [1.447, 2.0, 5.914], [8.867, 0.993, 10.496], [6.152, 2.13, 10.887], [6.036, 0.605, 11.527], [10.379, 1.342, 10.918], [0.203, 3.824, 12.878], [1.71, 0.561, 5.193], [4.219, 3.18, 9.478], [3.711, 5.902, 13.663], [3.375, 7.465, 6.151], [9.518, 6.581, 5.573], [9.033, 3.074, 15.447], [7.717, 8.217, 6.247], [4.384, 5.783, 9.556], [3.365, 7.484, 7.776], [2.111, 4.739, 6.296], [0.966, 9.086, 11.754], [8.258, 4.146, 8.758], [6.875, 0.624, 7.308], [3.033, 4.495, 7.592], [9.944, 7.774, 7.861], [5.323, 9.707, 15.466], [0.121, 2.724, 11.677], [5.924, 9.937, 6.76], [8.842, 2.826, 8.006], [8.825, 8.86, 10.064], [4.935, 7.755, 5.696], [0.576, 4.932, 6.795], [10.242, 9.147, 5.667], [0.811, 8.486, 10.21], [8.117, 10.269, 9.747], [5.745, 2.684, 9.417], [5.98, 1.523, 8.3], [9.813, 6.485, 10.167], [2.472, 5.122, 14.288], [8.916, 4.223, 10.221], [6.662, 10.103, 10.363], [1.67, 0.915, 8.523], [10.326, 1.927, 6.036], [8.086, 10.448, 8.153], [2.031, 4.65, 10.045], [2.704, 4.171, 15.596], [9.9, 3.234, 14.094], [6.676, 1.25, 17.115], [1.497, 4.665, 22.802], [1.372, 10.268, 17.435], [8.502, 6.11, 21.272], [10.07, 3.826, 16.602], [7.132, 9.255, 17.71], [10.435, 7.647, 18.738], [8.342, 3.733, 18.465], [1.649, 3.54, 18.26], [6.745, 2.275, 20.796], [10.174, 2.559, 18.56], [1.49, 2.222, 22.74], [3.08, 6.377, 17.001], [3.246, 3.518, 22.379], [9.953, 9.388, 18.001], [6.747, 3.524, 22.383], [1.472, 6.206, 19.135], [5.0, 9.916, 22.799], [3.302, 2.255, 18.654], [10.244, 7.517, 20.782], [3.285, 7.332, 18.694], [9.015, 9.307, 15.444], [10.441, 1.208, 17.118], [8.597, 0.098, 16.96], [5.22, 10.324, 17.266], [6.75, 10.244, 20.986], [8.503, 9.922, 22.797], [6.712, 2.516, 18.666], [3.25, 4.988, 20.987], [7.763, 4.073, 15.607], [6.579, 7.538, 18.628], [10.247, 10.244, 20.975], [8.552, 1.197, 19.045], [3.245, 2.267, 20.791], [8.782, 6.635, 15.135], [5.0, 0.859, 21.277], [10.25, 8.771, 22.365], [1.498, 0.856, 21.264], [10.239, 2.271, 20.785], [3.252, 0.738, 17.247], [10.426, 6.558, 17.037], [8.527, 6.699, 18.969], [8.498, 2.229, 22.748], [5.0, 6.107, 21.276], [6.69, 6.395, 17.012], [3.252, 8.77, 22.369], [6.76, 7.523, 20.79], [3.254, 7.516, 20.786], [3.252, 10.24, 20.978], [4.994, 4.668, 22.807], [1.465, 1.124, 19.184], [4.735, 8.652, 18.282], [1.5, 7.474, 22.735], [5.023, 1.048, 19.209], [1.51, 5.132, 16.94], [8.492, 5.539, 16.776], [8.51, 7.479, 22.747], [6.749, 4.995, 20.993], [1.796, 8.747, 18.69], [8.498, 0.863, 21.27], [1.499, 6.102, 21.268], [10.386, 7.867, 14.997], [4.993, 2.225, 22.753], [1.355, 9.028, 15.849], [5.005, 7.475, 22.745], [8.499, 4.673, 22.804], [10.249, 4.989, 20.983], [5.009, 6.3, 19.227], [6.755, 8.772, 22.375], [10.246, 3.519, 22.375], [1.501, 9.916, 22.79], [5.466, 5.524, 12.214], [1.276, 6.117, 14.875], [3.428, 8.136, 14.961], [6.775, 0.296, 12.866], [6.63, 0.596, 14.622], [8.543, 1.558, 15.487], [4.926, 3.396, 18.198], [7.81, 8.575, 12.264], [1.792, 6.208, 11.6], [4.899, 4.938, 16.497], [0.5, 3.754, 9.901], [7.011, 8.117, 15.442]]}, "structure_after_r2SCAN": {"cell_angstrom": [10.5, 10.5, 28.0], "elements": "Si O Si O O O O O O Si O O O O Si Si O Si O Si O O O O Si O Si Si O O Si O O Si Si Si O O O Si O Si O O O Si Si Si Si O O O O O O O O O O O Si Si O O Si O O Si O O O O O O O Hf Hf O O Hf O O O Hf O O Hf O Hf O O Hf O Hf O O Hf Hf O O Hf O O Hf O O O O Hf Hf Hf O O O O O Hf O Hf O O O O O O O O Hf Hf O O O Hf Hf Hf O O O O O O Hf Hf O Na O Na O Li O O Na Na Na Li Na", "tags": "000101000011010100011110011110011111011001010010000110010001110111100011112121111121212121212111112212112121222211122122222112111221221212221222111111111111", "positions_angstrom": [[9.522, 5.212, 6.415], [1.116, 10.161, 7.626], [8.882, 2.516, 6.408], [2.638, 9.063, 11.715], [2.77, 6.05, 5.583], [10.104, 5.115, 12.331], [8.828, 3.955, 5.631], [6.67, 3.954, 8.981], [2.35, 8.626, 5.701], [1.227, 9.735, 6.036], [0.47, 8.073, 12.871], [7.671, 6.209, 11.702], [7.623, 1.512, 6.141], [4.36, 8.455, 9.926], [9.323, 7.994, 6.355], [3.323, 4.516, 9.187], [2.025, 3.406, 5.32], [4.542, 7.228, 8.866], [2.175, 1.933, 7.371], [3.576, 9.747, 10.562], [0.5, 0.084, 11.834], [0.613, 1.606, 9.499], [4.483, 0.244, 11.428], [5.944, 7.46, 8.047], [6.15, 8.318, 6.667], [1.864, 4.03, 12.999], [9.017, 5.573, 11.212], [9.979, 7.887, 9.474], [2.809, 0.194, 9.464], [8.635, 5.38, 7.783], [1.447, 2.0, 5.914], [8.896, 0.884, 10.518], [6.175, 2.16, 10.882], [6.051, 0.644, 11.536], [10.396, 1.265, 10.944], [0.295, 3.743, 12.852], [1.71, 0.561, 5.193], [4.226, 3.187, 9.471], [3.906, 5.677, 13.41], [3.375, 7.465, 6.151], [9.518, 6.581, 5.573], [9.382, 2.749, 15.499], [7.717, 8.217, 6.247], [4.372, 5.786, 9.555], [3.365, 7.484, 7.776], [2.111, 4.739, 6.296], [1.024, 9.049, 11.73], [8.258, 4.146, 8.758], [6.875, 0.624, 7.308], [3.033, 4.495, 7.592], [9.944, 7.774, 7.861], [5.772, 9.297, 15.436], [0.102, 2.681, 11.63], [5.924, 9.937, 6.76], [8.842, 2.826, 8.006], [8.723, 8.754, 10.027], [4.935, 7.755, 5.696], [0.576, 4.932, 6.795], [10.242, 9.147, 5.667], [0.762, 8.598, 10.154], [8.104, 10.211, 9.745], [5.747, 2.685, 9.41], [5.98, 1.523, 8.3], [9.917, 6.474, 10.187], [2.731, 4.882, 14.135], [8.936, 4.232, 10.208], [6.647, 10.122, 10.368], [1.67, 0.915, 8.523], [10.326, 1.927, 6.036], [8.086, 10.448, 8.153], [2.016, 4.636, 10.032], [3.036, 3.871, 15.378], [10.049, 3.121, 14.078], [7.129, 0.856, 17.073], [1.98, 4.257, 22.793], [1.823, 9.872, 17.403], [8.985, 5.702, 21.262], [10.501, 3.427, 16.597], [7.577, 8.883, 17.709], [10.932, 7.247, 18.73], [8.838, 3.308, 18.537], [2.156, 3.127, 18.184], [7.228, 1.866, 20.787], [10.641, 2.141, 18.569], [1.973, 1.813, 22.73], [3.552, 5.935, 16.97], [3.729, 3.109, 22.369], [10.407, 8.962, 17.942], [7.23, 3.116, 22.373], [1.969, 5.805, 19.147], [5.483, 9.508, 22.789], [3.779, 1.831, 18.65], [10.727, 7.109, 20.772], [3.76, 6.888, 18.678], [9.351, 8.97, 15.383], [10.894, 0.806, 17.114], [9.041, -0.285, 16.936], [5.679, 9.91, 17.237], [7.233, 9.836, 20.976], [8.986, 9.514, 22.787], [7.179, 2.099, 18.656], [3.733, 4.58, 20.977], [8.091, 3.68, 15.826], [7.028, 7.172, 18.635], [10.73, 9.835, 20.966], [9.017, 0.778, 19.024], [3.728, 1.859, 20.781], [9.245, 6.257, 15.231], [5.483, 0.45, 21.267], [10.733, 8.363, 22.355], [1.981, 0.447, 21.254], [10.722, 1.863, 20.775], [3.717, 0.328, 17.231], [10.911, 6.096, 17.099], [8.993, 6.296, 18.943], [8.981, 1.821, 22.739], [5.483, 5.698, 21.266], [7.136, 6.041, 17.033], [3.734, 8.361, 22.359], [7.243, 7.114, 20.78], [3.737, 7.107, 20.777], [3.735, 9.832, 20.969], [5.477, 4.26, 22.797], [1.94, 0.719, 19.168], [5.183, 8.233, 18.238], [1.982, 7.066, 22.725], [5.512, 0.629, 19.188], [1.966, 4.713, 16.89], [8.948, 5.185, 16.889], [8.993, 7.07, 22.738], [7.232, 4.587, 20.984], [2.274, 8.325, 18.613], [8.981, 0.454, 21.261], [1.982, 5.694, 21.258], [10.737, 7.582, 14.925], [5.476, 1.816, 22.743], [1.736, 8.697, 15.777], [5.488, 7.067, 22.736], [8.982, 4.264, 22.794], [10.732, 4.581, 20.973], [5.485, 5.898, 19.219], [7.238, 8.364, 22.365], [10.728, 3.11, 22.365], [1.984, 9.508, 22.78], [5.604, 5.29, 11.982], [1.631, 5.909, 14.81], [3.782, 7.748, 14.965], [6.794, 0.34, 12.87], [6.993, 0.399, 14.669], [9.008, 1.206, 15.466], [5.392, 2.976, 18.192], [7.564, 8.522, 12.224], [1.944, 6.145, 11.683], [5.424, 4.516, 16.495], [0.494, 3.702, 9.926], [7.432, 7.681, 15.444]]}, "run_times": ["melt and quench of 2 cells with the learned potential PET-MAD, 64 runs (156 atoms): 2,071 to 7,393 s each on 4 vCPUs (AMD EPYC, Intel Xeon).", "r²SCAN relaxation, 126 runs (156 atoms): 105 to 1,042 s each on 16 vCPUs (AMD EPYC, Intel Xeon).", "HSE06 single point, 4 runs (156 atoms): 309 to 415 s each on 16 vCPUs (AMD EPYC)."]}